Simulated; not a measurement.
{"formula": "Bi2S3", "space_group": "Pnma", "property": "relaxed structure and ground state", "method": {"name": "SCAN", "program": "VASP 6.6.1", "in_general": "The crystal is relaxed with density functional theory in VASP, a plane-wave PAW code, using SCAN, a meta-GGA functional, with spin. DFT starts from a learned potential's guess (PET-MAD or PET-OMat) where that lies near the starting structure, and from the starting structure too where the guess goes far. A few collinear magnetic orders are tried wherever a moment survives, and the relaxation keeps the starting symmetry unless such an order lowers it. All this is at 0 K, for perfectly ordered crystals, without zero-point energy, spin–orbit coupling, a Hubbard U or long-range dispersion forces. VASP gives the energies, forces and stresses, and our own optimiser moves the atoms and the cell, with the stress corrected for the finite cutoff.", "caveats": ["Spin–orbit coupling, which is left out, may narrow or close this gap. In our tests on 266 insulators with bismuth, pooled over methods from PBE and r²SCAN to hybrids and G₀W₀, it took 0.45 eV off the gap in the median, and up to 1.7."]}, "structure": {"cell": {"a": 11.545, "b": 3.996, "c": 11.142}, "sites": [["Bi", "4c", 0.0183, 0.25, 0.1735], ["Bi", "4c", 0.3428, 0.25, 0.9661], ["S", "4c", 0.0486, 0.25, 0.6292], ["S", "4c", 0.2133, 0.25, 0.3077], ["S", "4c", 0.3781, 0.25, 0.5555]], "relaxed_in": "SCAN", "starting_structure": "a measured one from the Crystallography Open Database", "before_relaxation": {"space_group": "Pnma", "cell": {"a": 11.354, "b": 3.991, "c": 11.188}, "sites": [["Bi", "4c", 0.0167, 0.25, 0.1744], ["Bi", "4c", 0.3408, 0.25, 0.9659], ["S", "4c", 0.0492, 0.25, 0.6287], ["S", "4c", 0.2171, 0.25, 0.308], ["S", "4c", 0.3752, 0.25, 0.5575]]}}, "values": {"volume_Å3_per_atom": 25.7, "density_g_per_cm3": 6.64, "formation_energy_eV_per_atom": -0.314, "band_gap_eV": 1.56, "least_direct_gap_eV": 1.58, "magnetic_order": "none"}, "measured": ["Measured at an unlisted temperature: a = 11.354 Å, b = 3.991 Å and c = 11.188 Å (Kyono and Kimata, American Mineralogist 89, 932, 2004; COD 9003474). The relaxed volume is 1.4% larger. In the measured cell, the relaxed fractional coordinates put every atom within 0.05 Å of its measured place."], "notes_on_the_results": {"notes": ["Relaxed Bi₂S₃: space group Pnma, 20 atoms in the primitive cell, 25.70 Å³ per atom, 6.64 g/cm³", "Neighbours: Bi1 has 6 S at 2.67 to 3.07 Å [1 more S at 3.53 Å]. Bi2 has 7 S (5 at 2.60 to 2.98 and 2 at 3.39 Å). S1 has 5 Bi (1 at 2.60, 2 at 2.98 and 2 at 3.07 Å). S2 has 3 Bi (1 at 2.70 and 2 at 2.74 Å). S3 has 5 Bi (2 at 2.67, 1 at 3.02 and 2 at 3.39 Å, the nearest two 97° apart). The shortest Bi–Bi distance is 4.00 Å.", "The strongest bonds, judged by their lengths, form layers, and the shortest contact between those is S–S at 3.35 Å.", "Formation energy: −0.314 eV per atom, from rhombohedral Bi (space group R-3m) and orthorhombic S₈ (space group Fddd).", "Magnetism: no moments survive from a start with parallel spins.", "Band gap (SCAN): 1.56 eV, indirect, from a point near k = (0.39, 0, 0) to a point near k = (0, 0, 0.22). At their nearest, the two edges' k-points lie 0.25 Å⁻¹ apart. The least direct gap is 1.58 eV, at a point near k = (0, 0, 0.22). Spin–orbit coupling, which is left out, may narrow or close this gap. In our tests on 266 insulators with bismuth, pooled over methods from PBE and r²SCAN to hybrids and G₀W₀, it took 0.45 eV off the gap in the median, and up to 1.7. Here k is in the reciprocal axes of the conventional cell."]}, "run_times": {"this_calculation": ["VASP, SCAN single point (20 atoms, 12 k-points, spin-polarised, light settings): 9.6 min on 4 vCPUs (Intel Xeon).", "The learned potential PET-OMat, finite-difference Hessian to precondition DFT's relaxation, 2 runs (20 atoms): 9 to 11 s each on 4 vCPUs (AMD EPYC).", "VASP, SCAN relaxation, 2 runs (20 atoms): 9.1 min (40 k-points, 4 steps) and 12 min (12 k-points, 6 steps) on 16 vCPUs.", "VASP, SCAN single point with band energies (20 atoms, 20 k-points, bands at 122 k-points): 23 min on 16 vCPUs (Intel Xeon).", "Together these used 12 vCPU-hours."]}}